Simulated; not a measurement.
{"formula": "BaRu2P2", "space_group": "I4/mmm", "property": "plasma frequency and Fermi velocity", "method": {"name": "r²SCAN", "program": "The DFT code and BoltzTraP2 26.3.1", "known_error": "In our tests on 28 metals, its plasma frequencies missed the measured ones by 13% in the median and were mostly too high, most of all in the magnets Fe and FeSn, at 1.7 and 2.6 times the measured."}, "notes": ["BoltzTraP2 interpolated the bands from 187 irreducible k-points. The sums over the Fermi surface are at 300 K, without spin–orbit coupling. The plasma frequency is Drude's, unscreened. All electrons are taken to have one mean free path λ, which isn't calculated. Correlations that make electrons heavier are left out."], "structure": {"cell": {"a": 4.035, "c": 12.238}, "sites": [["Ba", "2a", 0, 0, 0], ["Ru", "4d", 0, 0.5, 0.25], ["P", "4e", 0, 0, 0.3423]], "relaxed_in": "r²SCAN", "starting_structure": "a calculated one from the Materials Project"}, "values": {"plasma_frequency_eV": 3.36, "rms_fermi_velocity_1e5_m_per_s": 5.14, "resistivity_times_mean_free_path_1e-16_ohm_m2": 23.5, "lowest_plasma_frequency_eV": 2.61, "highest_plasma_frequency_eV": 3.68, "resistivity_times_mean_free_path_along_best_axis_1e-16_ohm_m2": 20.3, "resistivity_times_mean_free_path_along_worst_axis_1e-16_ohm_m2": 34.4}, "ground_state": {"method": "r²SCAN", "program": "dft", "energy_above_hull_meV_per_atom": 0, "magnetic_order": "none"}, "notes_on_the_results": {"notes": ["The plasma frequency is 3.68 eV in the ab plane and 2.61 along c, with a root mean square of 3.36.", "The resistivity times λ is 20.3 × 10⁻¹⁶ Ω m² in the ab plane and 34.4 along c, with a harmonic mean of 23.5."]}, "run_times": {"this_property": ["r²SCAN single point with band energies, 3 runs (5 atoms, 512 k-points): from 8 s (bands at 87 k-points) to 13 s (bands at 320 k-points) on 4 vCPUs (AMD EPYC), summing to 31 s.", "BoltzTraP2, band interpolation and Boltzmann transport, 2 runs (5 atoms, 6 bands): 4 s (87 irreducible k-points) and 4 s (187 irreducible k-points) on 4 vCPUs (Intel Xeon).", "Together these used 2.6 vCPU-minutes."]}}